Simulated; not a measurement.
{"formula": "BaCrV2O8", "space_group": "P-3m1", "property": "lattice thermal conductivity", "of": {"temperature_K": 300}, "method": {"name": "harmonic phonons by finite displacements in r²SCAN+U", "program": "Our DFT code for the forces and phonopy 4.13 for the interpolation, with our own scripts for the force constants and sums", "known_error": "In our tests of r²SCAN, 11 of 136 crystals with a measured structure had an imaginary mode, and in 7 crystals whose lowest mode was at 20i to 73i cm⁻¹, VASP's lay within 9 cm⁻¹ of it."}, "notes": ["Its magnetic state has less symmetry than its space group, as has any distortion that comes with it, which can split modes, and where it makes two kinds of one named point, the softer is listed.", "The remaining notes are on the crystal's structure and ground state.", "r²SCAN+U can choose the wrong magnetic order, or give one to a crystal that really has none."], "caution": "Some of these results are doubtful; see the notes after them.", "structure": {"cell": {"a": 5.452, "c": 7.039}, "sites": [["Ba", "1a", 0, 0, 0], ["Cr", "1b", 0, 0, 0.5], ["V", "2d", "1/3", "2/3", 0.2662], ["O", "2d", "1/3", "2/3", 0.032], ["O", "6i", 0.1588, 0.8412, 0.3379]], "relaxed_in": "r²SCAN+U (U = 1 eV on Cr and 1 eV on V)", "starting_structure": "a calculated one from the Alexandria database"}, "values": {"conductivity_W_per_m_K": null}, "ground_state": {"method": "r²SCAN+U", "program": "our DFT code", "energy_above_hull_meV_per_atom": 53, "magnetic_order": "antiferromagnetic"}, "notes_on_the_results": {"notes": ["No conductivity was calculated, since the Boltzmann equation needs every phonon to be real.", "There are imaginary modes at 5 of the 6 wavevectors that were calculated. The lowest calculated mode is 228i cm⁻¹ at L. It has 96% of its kinetic energy on O. O moves furthest. So the crystal would distort at 0 K, unless zero-point motion prevents it. Heat can make such a structure stable, which harmonic phonons can't show.", "The remaining notes are on the crystal's structure and ground state.", "In our tests on oxides of tetravalent or pentavalent Cr, so narrow a gap in r²SCAN with a U was typically a quarter of HSE06's. So it may be several times too narrow, though the only one that we could set against measurement was too wide."]}, "run_times": {"this_property": ["Our DFT code, r²SCAN+U single point, 101 runs (spin-polarised): from 39 s (24 atoms, 144 k-points) to 4.4 min (48 atoms, 72 k-points) on 16 vCPUs, summing to 3.1 h.", "Our DFT code, PBEsol+U single point, 4 runs (24 atoms, spin-polarised): from 15 s to 27 s (both of those: 36 k-points) on 4 vCPUs (AMD EPYC), summing to 74 s.", "Our DFT code, PBEsol+U single point, 2 runs (24 atoms, spin-polarised): 19 s (120 k-points) and 38 s (192 k-points) on 16 vCPUs (AMD EPYC).", "Our DFT code, PBEsol+U search for the lowest filling of the orbitals, 2 runs (24 atoms, spin-polarised, light settings): 22 s (12 k-points) and 2.2 min (9 k-points) on 4 vCPUs (AMD EPYC).", "Our DFT code, PBEsol+U relaxation (24 atoms, 48 k-points, spin-polarised, 16 steps): 53 s on 16 vCPUs (AMD EPYC).", "Our DFT code, PBEsol+U single point with band energies, 2 runs (24 atoms, 120 k-points, spin-polarised): 23 s (bands at 43 k-points) and 72 s (bands at 112 k-points) on 16 vCPUs (AMD EPYC).", "Our DFT code, PBEsol+U DFPT permittivity and Born charges with their ground state (24 atoms, 120 k-points, further k-points of its own for the field's response, spin-polarised): 4.8 min on 16 vCPUs (AMD EPYC).", "phonopy, phonon spectrum and thermal properties from given force constants (12 atoms): 6 s on 4 vCPUs (AMD EPYC).", "phonopy, phonon density of states from given force constants (12 atoms): 3 s on 4 vCPUs (AMD EPYC).", "Together these used 53 vCPU-hours."]}}